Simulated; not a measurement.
{"formula": "Na3La2PuS6", "space_group": "C2/m", "property": "Bader charges", "method": {"name": "r²SCAN+rVV10, with Bader's analysis of the density", "program": "our DFT code", "known_error": "In our tests on over 100 crystals, our DFT code's and VASP's mean charges of an element differed by 0.01 e in the median, and by about 0.3 e at most, in perchlorates, where our DFT code's match a calculation with all the electrons."}, "notes": ["A Bader charge is not an oxidation state: in a salt it's usually smaller, and in an alloy it also counts how the atoms share the space.", "Our own script averages the atoms' charges, and gives any maximum of the density on a bond between two like atoms of a non-metal or metalloid to those atoms.", "The values leave out spin–orbit coupling.", "The remaining notes are on the crystal's structure and ground state.", "A partly filled 5f shell has several states in r²SCAN, and a calculation can end in one that is up to 0.1 eV per atom above the lowest, with another gap and another ranking of the magnetic orders.", "r²SCAN puts the filled 5f levels of plutonium too high and the empty ones too low, so the real gap may be much wider than r²SCAN's.", "With spin–orbit coupling a gap in r²SCAN+rVV10 is usually too narrow, so it needn't be nearer the real one than the gap without.", "r²SCAN+rVV10 can choose the wrong magnetic order, or give one to a crystal that really has none."], "caution": "The crystal's structure or ground state is in some doubt; see the notes after the results.", "values": {"mean_charges_e": {"Na": 0.86, "La": 1.9, "Pu": 1.83, "S": -1.37}, "mean_basin_volumes_Å3": {"Na": 9.5, "La": 21.0, "Pu": 20.6, "S": 33.9}}, "structure": {"cell": {"a": 7.222, "b": 12.472, "c": 6.969, "beta": 110.16}, "sites": [["Na", "2a", 0, 0, 0], ["Na", "4g", 0, 0.334, 0], ["La", "4h", 0, 0.1667, 0.5], ["Pu", "2d", 0, 0.5, 0.5], ["S", "4i", 0.2526, 0, 0.7362], ["S", "8j", 0.2423, 0.3372, 0.7377]], "relaxed_in": "r²SCAN+rVV10", "starting_structure": "a calculated one from the Alexandria database"}, "ground_state": {"method": "r²SCAN+rVV10", "program": "our DFT code", "energy_above_hull_meV_per_atom": 2, "magnetic_order": "ferromagnetic", "kind_of_order_is_decided_in_this_method": false}, "repeats": [{"of": "Bader's analysis", "report": ["The program critic2 divided VASP's r²SCAN+rVV10 density of our DFT code's structure among the atoms by Bader's method.", "Bader charges, in e, as each element's mean: Na +0.86, La +1.89, Pu +1.82 and S −1.37."]}], "notes_on_the_results": {"notes": ["The remaining notes are on the crystal's structure and ground state.", "The ground state's moments on plutonium are the spins alone, without the orbital moments that spin–orbit coupling brings. The real moments on plutonium, and their order, may be quite different, or they may vanish.", "The magnetic order is undecided, since the lowest states are too close to rank with confidence."]}, "run_times": {"this_property": ["Our DFT code, r²SCAN+rVV10 single point with Bader charges (12 atoms, 192 k-points, spin-polarised): 60 s on 16 vCPUs (Intel Xeon)."]}}